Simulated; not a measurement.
{"formula": "CeZnGa", "space_group": "P6_3/mmc", "property": "plasma frequency and Fermi velocity", "method": {"name": "r²SCAN", "program": "The DFT code and BoltzTraP2 26.3.1", "known_error": "In our tests on 28 metals, its plasma frequencies missed the measured ones by 13% in the median and were mostly too high, most of all in the magnets Fe and FeSn, at 1.7 and 2.6 times the measured."}, "notes": ["BoltzTraP2 interpolated the bands from 2349 irreducible k-points. The sums over the Fermi surface are at 300 K, without spin–orbit coupling, averaged over magnetic domains. The plasma frequency is Drude's, unscreened. All electrons are taken to have one mean free path λ, which isn't calculated. Correlations that make electrons heavier are left out.", "These are the figures of the magnetic order that is given, and can change much with that order.", "Where Ce's 4f states lie at the Fermi level, their correlation can make the real velocity and plasma frequency far lower.", "The remaining notes are on the crystal's structure and ground state.", "A real form can lie above another if it is made at high pressure or temperature. DFT can also misrank two forms, as r²SCAN puts rutile above anatase, and hcp Co above bcc.", "r²SCAN leaves the 4f electron of trivalent Ce at the Fermi level, which can make an insulator a metal. A partly filled 4f shell has several states in r²SCAN, and a calculation can end in one that is up to 0.1 eV per atom above the lowest.", "r²SCAN can give a metal moments that are too large, or that the real one lacks, and can choose the wrong order."], "caution": "The crystal's structure or ground state is in some doubt; see the notes after the results.", "values": {"plasma_frequency_eV": 1.27, "rms_fermi_velocity_1e5_m_per_s": 2.12, "resistivity_times_mean_free_path_1e-16_ohm_m2": 81.5, "lowest_plasma_frequency_eV": 0.81, "highest_plasma_frequency_eV": 1.44, "resistivity_times_mean_free_path_along_best_axis_1e-16_ohm_m2": 69.4, "resistivity_times_mean_free_path_along_worst_axis_1e-16_ohm_m2": 125}, "structure": {"cell": {"a": 4.476, "c": 7.66}, "sites": [["Ce", "2a", 0, 0, 0], ["Zn", "2c", "1/3", "2/3", 0.25], ["Ga", "2d", "1/3", "2/3", 0.75]], "relaxed_in": "r²SCAN", "starting_structure": "a calculated one from the Materials Project"}, "ground_state": {"method": "r²SCAN", "program": "dft", "energy_above_hull_meV_per_atom": 18, "magnetic_order": "antiferromagnetic"}, "notes_on_the_results": {"notes": ["The plasma frequency is 1.44 eV in the ab plane and 0.81 along c, with a root mean square of 1.27. On their own k-mesh, these sums have 0.30 states per eV and atom at the Fermi level.", "The resistivity times λ is 69.4 × 10⁻¹⁶ Ω m² in the ab plane and 125 along c, with a harmonic mean of 81.5.", "The remaining notes are on the crystal's structure and ground state.", "The crystal lies 18 meV per atom above another structure of this formula, one built by analogy with a form of ErZnGa, in space group P6_3mc."]}, "run_times": {"this_property": ["r²SCAN single point with band energies, 11 runs (12 atoms, 504 k-points, spin-polarised): from 1.7 min (bands at 60 k-points) to 4.9 min (bands at 899 k-points) on 16 vCPUs (AMD EPYC), summing to 28 min.", "BoltzTraP2, band interpolation and Boltzmann transport, 5 runs (12 atoms, 20 bands): from 5 s (60 irreducible k-points) to 45 s (2,349 irreducible k-points) on 4 vCPUs (AMD EPYC), summing to 72 s.", "Together these used 7.7 vCPU-hours."]}}